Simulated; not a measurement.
{"formula": "Al5O8", "space_group": "P6_3mc", "property": "Bader charges", "method": {"name": "r²SCAN, with Bader's analysis of the density", "program": "our DFT code", "known_error": "In our tests on over 100 crystals, our DFT code's and VASP's mean charges of an element differed by 0.01 e in the median, and by about 0.3 e at most, in perchlorates, where our DFT code's match a calculation with all the electrons."}, "notes": ["Sites are numbered by element in the order of the structure's list, and are given only where an element's atoms differ by 0.05 e or more.", "A Bader charge is not an oxidation state: in a salt it's usually smaller, and in an alloy it also counts how the atoms share the space.", "Our own script averages the atoms' charges, and gives any maximum of the density on a bond between two like atoms of a non-metal or metalloid to those atoms.", "Electrons between the atoms, as in an electride, count as an atom's unless the density has a maximum there.", "The remaining notes are on the crystal's structure and ground state.", "Without a U, r²SCAN can turn an insulating oxide or halide with moments into a metal.", "r²SCAN can give a metal moments that are too large, or that the real one lacks, and can choose the wrong order."], "caution": "The crystal's structure or ground state is in some doubt; see the notes after the results.", "structure": {"cell": {"a": 5.541, "c": 8.939}, "sites": [["Al", "2b", "1/3", "2/3", 0], ["Al", "2b", "1/3", "2/3", 0.4127], ["Al", "6c", 0.1617, 0.8383, 0.688], ["O", "2a", 0, 0, 0.087], ["O", "2b", "1/3", "2/3", 0.7978], ["O", "6c", 0.1714, 0.8286, 0.2995], ["O", "6c", 0.4876, 0.5124, 0.5585]], "relaxed_in": "r²SCAN", "starting_structure": "a calculated one from the Alexandria database"}, "values": {"mean_charges_e": {"Al": 2.59, "O": -1.62}, "charges_of_unlike_sites_e": {"O1": -1.69, "O2": -1.74, "O3": -1.46, "O4": -1.71}, "mean_basin_volumes_Å3": {"Al": 3.2, "O": 12.8}}, "ground_state": {"method": "r²SCAN", "program": "our DFT code", "energy_above_hull_meV_per_atom": 111, "magnetic_order": "ferromagnetic", "kind_of_order_is_decided_in_this_method": false}, "notes_on_the_results": {"notes": ["The remaining notes are on the crystal's structure and ground state.", "The magnetic order is undecided, since the lowest states are too close to rank with confidence.", "The ground state's Fermi level lies about 0.3 eV below a gap of about 5.9 eV, with 2 holes between them for every 26 atoms."]}, "run_times": {"this_property": ["Our DFT code, r²SCAN single point with Bader charges (26 atoms, 486 k-points, spin-polarised): 35 s on 16 vCPUs (AMD EPYC)."]}}